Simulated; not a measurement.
{"formula": "Zr2Cu5Zn12", "space_group": "R-3m", "property": "electric field gradients and quadrupole couplings", "method": {"name": "r²SCAN", "program": "dft", "known_error": "In our tests on 74 crystals, 83 quadrupole couplings of various elements lay typically 10% from the measured ones, and within 25% four times in five, though small ones can be far off."}, "notes": ["The gradients are for atoms at rest. Vzz is the tensor's principal value of largest size. A coupling is the size of eQVzz/h, for the isotope's tabulated quadrupole moment Q (Stone, IAEA, INDC(NDS)-0833, 2021). A site's number counts its element's sites in the structure's order."], "caution": "Some of these results are doubtful; see the notes after them.", "structure": {"cell": {"a": 8.561, "c": 12.624}, "sites": [["Zr", "6c", 0, 0, 0.3321], ["Cu", "6c", 0, 0, 0.1018], ["Cu", "9d", 0.5, 0, 0.5], ["Zn", "18f", 0.2943, 0, 0], ["Zn", "18h", 0.1662, 0.8338, 0.4839]], "relaxed_in": "r²SCAN", "starting_structure": "a calculated one from the Alexandria database"}, "values": {"sites": {"Zr": {"Vzz_1e21_V_per_m2": -0.9, "asymmetry": 0.0, "isotope": "91Zr", "quadrupole_coupling_size_MHz": 3.85, "highest_NQR_line_MHz": 1.15}, "Cu1": {"Vzz_1e21_V_per_m2": -0.67, "asymmetry": 0.0, "Vzz_axis": "along c (towards a neighbouring Cu)", "isotope": "63Cu", "quadrupole_coupling_size_MHz": 3.57, "highest_NQR_line_MHz": 1.78}, "Cu2": {"Vzz_1e21_V_per_m2": 1.26, "asymmetry": 0.81, "Vzz_axis": "at right angles to c", "isotope": "63Cu", "quadrupole_coupling_size_MHz": 6.7, "highest_NQR_line_MHz": 3.7}, "Zn1": {"Vzz_1e21_V_per_m2": -3.7, "asymmetry": 0.45, "isotope": "67Zn", "quadrupole_coupling_size_MHz": 10.9, "highest_NQR_line_MHz": 3.16}, "Zn2": {"Vzz_1e21_V_per_m2": 2.06, "asymmetry": 0.74, "isotope": "67Zn", "quadrupole_coupling_size_MHz": 6.07, "highest_NQR_line_MHz": 1.68}}}, "ground_state": {"method": "r²SCAN", "program": "dft", "energy_above_hull_meV_per_atom": 13, "magnetic_order": "none"}, "notes_on_the_results": {"notes": ["At Cu1, a coarser mesh of k-points changes the gradient by 13%.", "At Cu2, a coarser mesh of k-points changes the gradient by 7%.", "By Löwdin's projections, Cu1's d orbitals hold 9.80 electrons, and dxy + dx²−y² − (dxz + dyz)/2 − dz² is +0.01, with z along the axis of Vzz; Cu2's d orbitals hold 9.80 electrons, and dxy + dx²−y² − (dxz + dyz)/2 − dz² is 0.00, with z along the axis of Vzz. These counts move charge from anions to cations, so they compare only between sites with like neighbours, and to about 0.03 electron. A positive imbalance makes Vzz more positive, but uneven p orbitals, which aren't counted, often outweigh it.", "At Zr, Zn1 and Zn2, a coarser mesh of k-points may change the gradient by up to a quarter, or by 0.04 × 10²¹ V/m² where it is small.", "Where the asymmetry is near 1, Vzz's sign and axis say little."]}, "run_times": {"this_property": ["r²SCAN single point with electric field gradients, 2 runs (19 atoms): 20 s (400 k-points) and 37 s (864 k-points) on 16 vCPUs (AMD EPYC).", "r²SCAN single point (19 atoms, 400 k-points): 23 s on 16 vCPUs (AMD EPYC).", "Together these used 21 vCPU-minutes."]}}